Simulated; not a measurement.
{"formula": "KAgF3", "space_group": "Pnma", "property": "magnetic ground state among collinear orders", "method": {"name": "r²SCAN", "program": "dft", "known_error": "On insulators without a U in our tests, it told rightly whether a magnet has a net moment or is an antiferromagnet in 124 of 135, missed measured ordered moments by 0.4 μB on average, and gave an order to 9 of 22 that really have none. Its competing phases and elements may have used any of our builds. Put on one zero, their energies agreed within 0.13 meV per atom in nine of ten, but about one magnetic run in fifty ended in another state."}, "notes": ["The moments are spins alone, and a site's is that within a sphere whose radius is about 0.4 of its atom's shortest bond.", "A label such as F2 counts that element's sites, in the structure's order."], "caution": "Some of these results are doubtful; see the notes after them.", "structure": {"cell": {"a": 6.212, "b": 8.339, "c": 6.179}, "sites": [["K", "4c", 0.0402, 0.25, 0.4916], ["Ag", "4a", 0, 0, 0], ["F", "4c", 0.4783, 0.25, 0.5699], ["F", "8d", 0.2292, 0.5385, 0.6917]], "relaxed_in": "r²SCAN", "starting_structure": "a calculated one from the Materials Project"}, "values": {"magnetic_order": "antiferromagnetic", "kind_of_order_is_decided_in_this_method": true, "net_moment_μB_per_formula_unit": 0.0, "site_moments_μB": {"Ag": [0.46, -0.46], "F2": [0.1, -0.1]}, "list_of_orders": [{"order": "the ground state's order (spins opposed in all of the Ag–Ag pairs at 4.28 Å and none at 4.30 Å)", "energy_meV_per_magnetic_atom": -3.1}, {"order": "spins opposed in half of the Ag–Ag pairs at 4.28 Å and half at 4.30 Å (0.2 μB on only 1/4 of the Ag)", "energy_meV_per_magnetic_atom": -1.5}, {"order": "spins opposed in all of the Ag–Ag pairs at 4.28 Å and half at 4.30 Å (0.2 μB on Ag)", "energy_meV_per_magnetic_atom": -1.2}, {"order": "parallel spins (0.2 μB on Ag)", "energy_meV_per_magnetic_atom": 0}]}, "ground_state": {"method": "r²SCAN", "program": "dft", "energy_above_hull_meV_per_atom": 0}, "notes_on_the_results": {"notes": ["By their coarse meshes of k-points, the list's energies can be several meV off.", "Spins are opposed in all of the Ag–Ag pairs at 4.17 Å and in none at 4.38 Å. The spins form alternating (010) layers, 4.2 Å apart. The pairs that F bridges at over 140° are Ag–F–Ag at 4.17 Å (156°), all opposed; and Ag–F–Ag at 4.38 Å (156°), all parallel.", "This is the lowest state found from 20 collinear starts. The list's distances and energies, per Ag, are from rougher runs with fewer k-points, on the structure relaxed from parallel spins. With the two compared states relaxed and with the full k-points, this state lies 25 meV per Ag below the state without moments. The list leaves out further states, from +0.1 up.", "This order ends lower than in the list, after a relaxation that strains the crystal by up to 2.6% and shifts atoms by up to 0.14 Å.", "Without a U, the gap in r²SCAN of a compound with moments on an open d shell can be several times too narrow."]}}